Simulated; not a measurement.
{"film": "amorphous In–Ga oxide (In:Ga = 1:1)", "defect": "an oxygen vacancy", "method": "Plane-wave PAW DFT in VASP 6.6.1, with the potentials In_d, Ga_d_GW, Zn, O and H, at 450 eV, in a periodic amorphous cell of about 72 metal atoms, made self-consistent at the one k-point (¼, ¼, ¼). Each run begins with a rough one in PBEsol, which in a charged cell gives a BRMIX warning, as it starts from neutral atoms. Every run is a single point at a structure that r²SCAN relaxed in our DFT code, in a cell that a learned potential had quenched. A defect's structure is a minimum from a search about one site. It needn't be the lowest there, nor its charge the stable one. The cell has one defect for about 100 O, and a uniform background cancels any charge. Its O are matched to the perfect film's by the least movement, which also names any vacant site, and a distance from the defect is from the nearest of that site and its H. The O K edge is the absorption of X-rays by one O's 1s electron, in the dipole approximation, as the mean of three polarisations. The cell is made self-consistent, without spin, with a whole 1s electron or half of one taken from that O and from the cell, in the meta-GGA r²SCAN or LAK. With that density held, the empty levels are found at four special k-points. A line's energy is its level, plus the cost in total energy of the whole hole in the same functional, plus one constant for each method, which puts crystalline ZnO's highest peak at 537.6 eV, the median of seven published spectra, which span 1.1 eV. Lines are Gaussians, 1 eV wide at half height, and there are no vibrations or excitations of a second electron. Everything is for 528 to 548 eV. The edge is where the cross-section first reaches 0.25 Mb, the mean energy is weighted by it, and a peak is a maximum that stands out by 3% of the highest. An initial-state shift is the depth of r²SCAN's 1s level with no hole, less the mean in the perfect cell. For that, the levels of the half of the atoms that lie furthest from the defect are aligned with the perfect cell's. The O is the hydroxyl's, or at a vacancy the one within 4 Å whose level the vacancy changes most, up or down. It's compared with the O at the same site of the perfect film. A film's spectrum would be the mean over all its O. The initial-state shifts aren't corrected for the charged defect's periodic images or background. In, Ga and Zn count as bonded to O within 2.65, 2.35 and 2.5 Å, and to H within 2.45, 2.2 and 2.25, and H to O within 1.3.", "film's_making": "The film is modelled by 8 cubic, periodic and stoichiometric cells of 180 atoms, with no surface and no hydrogen of their own. A learned potential cooled each from a melt, at 10 K/ps from 1,900 to 700 K, at no pressure. r²SCAN relaxed the cells to zero pressure, though a cube keeps a shear stress of about 1 GPa, and aged them: it put a vacancy (neutral, and +2) or a proton at each O, or a hydride beside each metal atom, relaxed, undid that and relaxed again, and kept any form that was over 0.04 eV lower with no O–O or metal–metal bond. A wider search can still find lower ones. A sputtered or ALD film isn't made so, and its structure may differ.", "known_errors": "At three sites in r²SCAN with a whole hole, a 3×3×3 mesh in place of the four k-points changed the cross-section by 1% on average, and moved the edge and peaks by at most 0.1 eV, though a faint peak can come or go. No larger cell was tried, and no second code has repeated a spectrum.", "lab_check": "Six measured peaks of crystalline β-Ga₂O₃, In₂O₃ and Mg(OH)₂ were compared with our nearest ones. On the scale that we had fixed beforehand, from the highest peaks of ZnO and MgO, r²SCAN's with a whole hole were 1.0 eV off on average, or 30% of the peaks' spacing, which misses our bar of 15%. That matched different peaks of MgO, so after seeing the spectra we set the scale here on ZnO alone. On it the miss is 0.5 eV (15%) with a whole hole in either functional, which is no fresh test. Half a hole does as well on the oxides, but gives no separate first peak in the hydroxide. The heights weren't checked, and we found no measured spectrum of a film like these or of a defect.", "series": "O K edges: oxygen vacancies in amorphous In–Ga oxide (In:Ga = 1:1)", "cell": {"name": "cell 8, site 135", "atoms_with_no_defect": "In36 Ga36 O108", "side_Å": 13.16, "film's_density_g/cm³": 6.02}, "charge": "+2", "metals_about_the_vacant_site_in_the_perfect_film": "InGa2", "atoms_within_4_Å_of_the_defect_or_described_below,_by_their_numbers_in_this_cell,_xyz_in_Å": "the vacant site: 0.00 0.00 0.00; O 81: -0.75 -0.73 1.09; Ga 50: 0.66 0.27 1.70; In 11: -1.71 -0.43 -0.78; O 145: 2.01 0.12 0.41; O 167: -0.58 -1.45 -2.23; O 118: -0.28 1.81 2.22; O 143: -2.63 1.18 0.15; Ga 63: 2.58 -1.12 -0.83; Ga 60: -0.97 -2.62 1.56; O 85: 0.88 -2.79 1.53; O 120: -2.42 -2.37 -0.10; O 124: 2.53 0.02 -2.28; O 127: 1.78 -2.68 -1.33; O 166: -1.21 1.41 -3.06; O 157: 1.68 -0.15 3.19; In 13: -2.38 1.91 2.11; O 99: 0.32 3.80 0.21; In 15: 3.50 1.66 0.45; Ga 59: 0.70 3.35 1.96; O 100: -3.26 -0.23 -2.26; Ga 37: 0.55 -2.89 -2.68", "O": "atom 157", "is": "the most changed O within 4 Å", "neighbours_(and_how_many_O_each_metal_has)": "Ga at 1.84 Å (4 O), Ga at 1.86 Å (4 O), In at 2.16 Å (5 O)", "from_the_defect_Å": 3.61, "in_the_perfect_film": "Ga at 1.89 Å (5 O), Ga at 1.89 Å (5 O), In at 2.17 Å (6 O)", "moved_from_there_Å": 0.47, "initial-state_shift_in_r²SCAN_eV": 0.45, "of_which_the_change_from_the_perfect_film_eV": 0.71, "absorption_in_the_perfect_film": {"cross-section_in_Mb_at_every_0.5_eV_from_528_eV": {"r²SCAN, whole hole": "0.00 0.00 0.00 0.00 0.00 0.02 0.07 0.16 0.33 0.61 0.99 1.15 0.91 0.65 0.54 0.48 0.48 0.61 0.66 0.60 0.58 0.57 0.56 0.64 0.71 0.79 0.86 0.84 0.67 0.50 0.45 0.42 0.42 0.41 0.40 0.41 0.41 0.39 0.38 0.36 0.36", "r²SCAN, half a hole": "0.00 0.00 0.00 0.00 0.02 0.05 0.11 0.19 0.31 0.54 0.90 1.11 1.01 0.81 0.67 0.55 0.59 0.69 0.69 0.67 0.64 0.56 0.60 0.70 0.79 0.91 1.07 1.07 0.86 0.71 0.61 0.57 0.52 0.48 0.49 0.49 0.47 0.47 0.44 0.44 0.44", "LAK, whole hole": "0.00 0.00 0.00 0.00 0.01 0.03 0.08 0.17 0.34 0.60 0.96 1.11 0.88 0.65 0.56 0.49 0.48 0.59 0.63 0.59 0.59 0.58 0.53 0.56 0.63 0.71 0.79 0.79 0.66 0.51 0.46 0.43 0.42 0.41 0.40 0.41 0.40 0.38 0.37 0.35 0.36"}, "peaks_in_eV_(and_Mb)": {"r²SCAN, whole hole": "533.4 (1.16), 536.9 (0.67), 541.2 (0.87)", "r²SCAN, half a hole": "533.5 (1.11), 536.7 (0.70), 541.2 (1.11)", "LAK, whole hole": "533.4 (1.12), 536.9 (0.63), 541.3 (0.80)"}, "edge_eV": {"r²SCAN, whole hole": 531.79, "r²SCAN, half a hole": 531.76, "LAK, whole hole": 531.77}, "mean_energy_eV": {"r²SCAN, whole hole": 538.92, "r²SCAN, half a hole": 539.22, "LAK, whole hole": 538.91}}, "absorption_with_the_defect": {"cross-section_in_Mb_at_every_0.5_eV_from_528_eV": {"r²SCAN, whole hole": "0.00 0.00 0.00 0.00 0.00 0.00 0.01 0.04 0.12 0.28 0.56 0.95 1.23 1.15 1.05 0.88 0.70 0.63 0.70 0.70 0.63 0.62 0.64 0.67 0.59 0.47 0.43 0.43 0.45 0.45 0.44 0.40 0.35 0.32 0.37 0.43 0.43 0.44 0.43 0.42 0.42", "r²SCAN, half a hole": "0.00 0.00 0.00 0.00 0.00 0.01 0.02 0.06 0.13 0.24 0.40 0.71 1.06 1.26 1.17 0.99 0.85 0.85 0.88 0.80 0.75 0.76 0.81 0.84 0.70 0.59 0.58 0.60 0.57 0.57 0.55 0.48 0.39 0.40 0.45 0.48 0.51 0.50 0.49 0.48 0.47", "LAK, whole hole": "0.00 0.00 0.00 0.00 0.00 0.00 0.01 0.05 0.14 0.31 0.58 0.96 1.21 1.17 1.07 0.86 0.68 0.60 0.66 0.66 0.61 0.61 0.62 0.62 0.54 0.42 0.39 0.41 0.43 0.43 0.43 0.40 0.36 0.34 0.38 0.43 0.42 0.42 0.41 0.41 0.40"}, "peaks_in_eV_(and_Mb)": {"r²SCAN, whole hole": "534.0 (1.23), 537.2 (0.72), 539.4 (0.67)", "r²SCAN, half a hole": "534.6 (1.26), 536.9 (0.88), 539.3 (0.85), 546.2 (0.52)", "LAK, whole hole": "534.1 (1.22), 537.2 (0.68), 542.9 (0.44)"}, "edge_eV": {"r²SCAN, whole hole": 532.42, "r²SCAN, half a hole": 532.54, "LAK, whole hole": 532.37}, "mean_energy_eV": {"r²SCAN, whole hole": 538.82, "r²SCAN, half a hole": 539.14, "LAK, whole hole": 538.76}}, "change_from_the_perfect_film_eV": {"edge": {"r²SCAN, whole hole": 0.63, "r²SCAN, half a hole": 0.78, "LAK, whole hole": 0.6}, "mean energy": {"r²SCAN, whole hole": -0.1, "r²SCAN, half a hole": -0.07, "LAK, whole hole": -0.15}}, "run_times": ["r²SCAN ground state, with core levels and field gradients, in VASP, 2 runs (179 to 180 atoms): 702 to 865 s each on 16 vCPUs (AMD EPYC).", "r²SCAN single point with a core hole, and its absorption at that density, in VASP, 2 runs (179 to 180 atoms): 1,718 to 1,742 s each on 16 vCPUs (AMD EPYC, Intel Xeon).", "r²SCAN single point with half a core hole, and its absorption at that density, in VASP, 2 runs (179 to 180 atoms): 2,963 to 3,291 s each on 16 vCPUs (AMD EPYC).", "LAK single point with a core hole, and its absorption at that density, in VASP, 2 runs (179 to 180 atoms): 2,068 to 3,041 s each on 16 vCPUs (AMD EPYC, Intel Xeon).", "LAK ground state, with core levels and field gradients, in VASP, 2 runs (179 to 180 atoms): 695 to 922 s each on 16 vCPUs (Intel Xeon)."]}